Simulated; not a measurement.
{"material": "amorphous Zr₀.₈Ti₀.₂O₂ on GaN", "family": "amorphous insulators on GaN and silicon carbide", "design": {"channel": "GaN", "host": "Zr", "guest": "Ti", "share": 0.2, "nitrogen": 0}, "what": "one periodic stack of amorphous Zr₀.₈Ti₀.₂O₂ and GaN(0001), with two interfaces", "formula": "Ga120Ti7Zr28H18N120O79", "method": "Quenched from the melt with the learned potential PET-MAD, and partly relaxed in r²SCAN with the channel's inner planes held. The barriers use this stack's line-up, HSE06 edges for the channel, and dielectric-dependent PBE0 edges for the vibrating glass. The channel is two mirrored halves, whose backs are capped with hydrogen and face each other across a gap.", "check_against_measurements": {"summary": "Barriers for holes were compared with 18 photoemission values from three groups, mostly of simple oxides on GaN. A change of insulator within one group's values was 0.63 eV off, against 1.03 eV for predicting no change, but among the metal oxides alone it was hardly better than predicting no change. Barriers for electrons failed the same check (1.6 eV off, no better than no change), and oxynitrides, the interface's own dipole and the other properties are unchecked.", "properties": {"barrier for holes": {"bar": "missed, with an error in a change of 0.63 eV, where 0.5 was allowed and predicting no change gives 1.03", "least_change_taken_as_resolved": "0.65 eV"}}, "failed": {"barrier for electrons": "an error in a change of 1.63 eV, against a bar of 0.50 and 1.60 for predicting no change"}}, "known_limit": "Against 12 measured cases on GaN and SiC, ten of this method's conduction edges were within about 0.8 eV, as often high as low. MgO's was about 3 eV too low, and that of an oxide of Al and Ti 1.5 eV too high. So a change in the barrier for electrons between insulators was no better than predicting none.", "caveats": ["By our own rule, a cell is partly crystallised if its cations' strongest Bragg peak is over half a perfect crystal's. Glassy ones have 0.15 to 0.4 of it, and some lie between.", "The hybrid's gaps of these glasses can miss those of real films by about 2 eV either way. Silica's is 9.9 eV against a measured 8.9 (Afanas'ev and Stesmans, 2000), and MgO's barriers on GaN are 2.3 eV for holes and 0.1 for electrons, against a measured 1.2 and 2.8 (Supardan and colleagues, 2019)."], "against_photoemission": "This very pair wasn't compared. In the check's ZrO₂ on GaN, the insulator's conduction edge over the channel's valence edge is 0.32 eV below one group's measured value, and the barrier for holes is 0.75 eV above one group's measured value. This design may miss by another amount.", "quench_ps": 13.8, "partly_crystallised": false, "strongest_bragg_peak_of_the_cations": 0.246, "barriers_ev": {"electrons": 1.192, "holes": 0.938}, "r2scan_gap_at_one_k_point_ev": 2.421, "largest_force_left_ev_angstrom": 0.071, "structure_from_learned_potential": {"lattice_angstrom": [[9.567, 5.524, 0.0], [-9.567, 5.524, 0.0], [0.0, 0.0, 44.389]], "sites_fractional": [["Ga", 0.9972, 0.5, 0.6312], ["Ga", 0.174, 0.8363, 0.6331], ["Ga", 0.0034, 0.9963, 0.6326], ["Ga", 0.1647, 0.3342, 0.6297], ["Ga", 0.3353, 0.6678, 0.6328], ["Ga", 0.3399, 0.1707, 0.6294], ["Ga", 0.5018, 0.4983, 0.6312], ["Ga", 0.6722, 0.8361, 0.6351], ["Ga", 0.5041, 0.9991, 0.6341], ["Ga", 0.6683, 0.3349, 0.6324], ["Ga", 0.8339, 0.6632, 0.6305], ["Ga", 0.8323, 0.1669, 0.6309], ["N", 0.1682, 0.6668, 0.6185], ["N", 0.3396, 0.0012, 0.6175], ["N", 0.1669, 0.166, 0.6178], ["N", 0.3352, 0.5017, 0.6175], ["N", 0.5049, 0.8326, 0.6188], ["N", 0.5047, 0.3362, 0.6161], ["N", 0.6674, 0.6694, 0.6185], ["N", 0.8373, 0.9998, 0.6186], ["N", 0.665, 0.1664, 0.618], ["N", 0.832, 0.4982, 0.6161], ["N", 0.0045, 0.8309, 0.6177], ["N", 0.9975, 0.3331, 0.6164], ["Ga", 0.167, 0.6669, 0.574], ["Ga", 0.3345, 0.9995, 0.5737], ["Ga", 0.1662, 0.1661, 0.5735], ["Ga", 0.334, 0.5009, 0.5735], ["Ga", 0.5012, 0.8335, 0.5744], ["Ga", 0.5013, 0.3341, 0.5729], ["Ga", 0.6666, 0.6677, 0.574], ["Ga", 0.8336, 0.9993, 0.5741], ["Ga", 0.6656, 0.1665, 0.5739], ["Ga", 0.8328, 0.4993, 0.573], ["Ga", 0.0011, 0.833, 0.5737], ["Ga", 0.9992, 0.3333, 0.573], ["N", 0.0, 0.5, 0.5592], ["N", 0.1667, 0.8333, 0.5592], ["N", 0.0, 0.0, 0.5592], ["N", 0.1667, 0.3333, 0.5592], ["N", 0.3333, 0.6667, 0.5592], ["N", 0.3333, 0.1667, 0.5592], ["N", 0.5, 0.5, 0.5592], ["N", 0.6667, 0.8333, 0.5592], ["N", 0.5, 0.0, 0.5592], ["N", 0.6667, 0.3333, 0.5592], ["N", 0.8333, 0.6667, 0.5592], ["N", 0.8333, 0.1667, 0.5592], ["Ga", 0.0, 0.5, 0.5151], ["Ga", 0.1667, 0.8333, 0.5151], ["Ga", 0.0, 0.0, 0.5151], ["Ga", 0.1667, 0.3333, 0.5151], ["Ga", 0.3333, 0.6667, 0.5151], ["Ga", 0.3333, 0.1667, 0.5151], ["Ga", 0.5, 0.5, 0.5151], ["Ga", 0.6667, 0.8333, 0.5151], ["Ga", 0.5, 0.0, 0.5151], ["Ga", 0.6667, 0.3333, 0.5151], ["Ga", 0.8333, 0.6667, 0.5151], ["Ga", 0.8333, 0.1667, 0.5151], ["N", 0.1667, 0.6667, 0.5006], ["N", 0.3333, 1.0, 0.5006], ["N", 0.1667, 0.1667, 0.5006], ["N", 0.3333, 0.5, 0.5006], ["N", 0.5, 0.8333, 0.5006], ["N", 0.5, 0.3333, 0.5006], ["N", 0.6667, 0.6667, 0.5006], ["N", 0.8333, 1.0, 0.5006], ["N", 0.6667, 0.1667, 0.5006], ["N", 0.8333, 0.5, 0.5006], ["N", 0.0, 0.8333, 0.5006], ["N", 1.0, 0.3333, 0.5006], ["Ga", 0.1667, 0.6667, 0.4566], ["Ga", 0.3333, 1.0, 0.4566], ["Ga", 0.1667, 0.1667, 0.4566], ["Ga", 0.3333, 0.5, 0.4566], ["Ga", 0.5, 0.8333, 0.4566], ["Ga", 0.5, 0.3333, 0.4566], ["Ga", 0.6667, 0.6667, 0.4566], ["Ga", 0.8333, 1.0, 0.4566], ["Ga", 0.6667, 0.1667, 0.4566], ["Ga", 0.8333, 0.5, 0.4566], ["Ga", 0.0, 0.8333, 0.4566], ["Ga", 1.0, 0.3333, 0.4566], ["N", 0.0, 0.5, 0.4421], ["N", 0.1667, 0.8333, 0.4421], ["N", 0.0, 0.0, 0.4421], ["N", 0.1667, 0.3333, 0.4421], ["N", 0.3333, 0.6667, 0.4421], ["N", 0.3333, 0.1667, 0.4421], ["N", 0.5, 0.5, 0.4421], ["N", 0.6667, 0.8333, 0.4421], ["N", 0.5, 0.0, 0.4421], ["N", 0.6667, 0.3333, 0.4421], ["N", 0.8333, 0.6667, 0.4421], ["N", 0.8333, 0.1667, 0.4421], ["Ga", 0.0, 0.5, 0.398], ["Ga", 0.1667, 0.8333, 0.398], ["Ga", 0.0, 0.0, 0.398], ["Ga", 0.1667, 0.3333, 0.398], ["Ga", 0.3333, 0.6667, 0.398], ["Ga", 0.3333, 0.1667, 0.398], ["Ga", 0.5, 0.5, 0.398], ["Ga", 0.6667, 0.8333, 0.398], ["Ga", 0.5, 0.0, 0.398], ["Ga", 0.6667, 0.3333, 0.398], ["Ga", 0.8333, 0.6667, 0.398], ["Ga", 0.8333, 0.1667, 0.398], ["N", 0.1667, 0.6667, 0.3836], ["N", 0.3333, 1.0, 0.3836], ["N", 0.1667, 0.1667, 0.3836], ["N", 0.3333, 0.5, 0.3836], ["N", 0.5, 0.8333, 0.3836], ["N", 0.5, 0.3333, 0.3836], ["N", 0.6667, 0.6667, 0.3836], ["N", 0.8333, 1.0, 0.3836], ["N", 0.6667, 0.1667, 0.3836], ["N", 0.8333, 0.5, 0.3836], ["N", 0.0, 0.8333, 0.3836], ["N", 1.0, 0.3333, 0.3836], ["H", 0.3333, 1.0, 0.3606], ["H", 0.1667, 0.1667, 0.3606], ["H", 0.3333, 0.5, 0.3606], ["H", 0.5, 0.8333, 0.3606], ["H", 0.6667, 0.6667, 0.3606], ["H", 0.6667, 0.1667, 0.3606], ["H", 0.8333, 0.5, 0.3606], ["H", 0.0, 0.8333, 0.3606], ["H", 1.0, 0.3333, 0.3606], ["Ga", 0.9957, 0.498, 0.0], ["Ga", 0.1635, 0.8365, 0.0009], ["Ga", 0.995, 0.9998, 0.9982], ["Ga", 0.1647, 0.3391, 0.9995], ["Ga", 0.3342, 0.6725, 0.9992], ["Ga", 0.3347, 0.168, 0.9979], ["Ga", 0.4923, 0.4981, 0.0008], ["Ga", 0.6615, 0.8299, 0.0035], ["Ga", 0.4991, 0.0019, 0.001], ["Ga", 0.6662, 0.3405, 0.0008], ["Ga", 0.8352, 0.6683, 0.9998], ["Ga", 0.8324, 0.1708, 0.0023], ["N", 0.164, 0.6673, 0.0132], ["N", 0.3319, 0.0022, 0.0146], ["N", 0.1647, 0.1685, 0.0116], ["N", 0.3297, 0.5038, 0.0147], ["N", 0.4977, 0.8347, 0.0157], ["N", 0.4962, 0.3348, 0.0148], ["N", 0.665, 0.6628, 0.0144], ["N", 0.8303, 0.0006, 0.0147], ["N", 0.6653, 0.1716, 0.0144], ["N", 0.8342, 0.5043, 0.0152], ["N", 0.9956, 0.8362, 0.0148], ["N", 0.9993, 0.335, 0.0155], ["Ga", 0.1665, 0.6666, 0.0578], ["Ga", 0.3332, 0.0008, 0.0583], ["Ga", 0.1667, 0.1668, 0.0571], ["Ga", 0.3329, 0.5007, 0.0585], ["Ga", 0.499, 0.8332, 0.0591], ["Ga", 0.4992, 0.3331, 0.0584], ["Ga", 0.6668, 0.6653, 0.0586], ["Ga", 0.834, 0.0002, 0.0587], ["Ga", 0.6663, 0.1674, 0.0586], ["Ga", 0.8338, 0.5008, 0.0587], ["Ga", 0.9991, 0.8337, 0.0584], ["Ga", 0.0006, 0.3341, 0.0589], ["N", 0.0, 0.5, 0.0729], ["N", 0.1667, 0.8333, 0.0729], ["N", 0.0, 0.0, 0.0729], ["N", 0.1667, 0.3333, 0.0729], ["N", 0.3333, 0.6667, 0.0729], ["N", 0.3333, 0.1667, 0.0729], ["N", 0.5, 0.5, 0.0729], ["N", 0.6667, 0.8333, 0.0729], ["N", 0.5, 0.0, 0.0729], ["N", 0.6667, 0.3333, 0.0729], ["N", 0.8333, 0.6667, 0.0729], ["N", 0.8333, 0.1667, 0.0729], ["Ga", 0.0, 0.5, 0.117], ["Ga", 0.1667, 0.8333, 0.117], ["Ga", 0.0, 0.0, 0.117], ["Ga", 0.1667, 0.3333, 0.117], ["Ga", 0.3333, 0.6667, 0.117], ["Ga", 0.3333, 0.1667, 0.117], ["Ga", 0.5, 0.5, 0.117], ["Ga", 0.6667, 0.8333, 0.117], ["Ga", 0.5, 0.0, 0.117], ["Ga", 0.6667, 0.3333, 0.117], ["Ga", 0.8333, 0.6667, 0.117], ["Ga", 0.8333, 0.1667, 0.117], ["N", 0.1667, 0.6667, 0.1314], ["N", 0.3333, 1.0, 0.1314], ["N", 0.1667, 0.1667, 0.1314], ["N", 0.3333, 0.5, 0.1314], ["N", 0.5, 0.8333, 0.1314], ["N", 0.5, 0.3333, 0.1314], ["N", 0.6667, 0.6667, 0.1314], ["N", 0.8333, 1.0, 0.1314], ["N", 0.6667, 0.1667, 0.1314], ["N", 0.8333, 0.5, 0.1314], ["N", 0.0, 0.8333, 0.1314], ["N", 1.0, 0.3333, 0.1314], ["Ga", 0.1667, 0.6667, 0.1755], ["Ga", 0.3333, 1.0, 0.1755], ["Ga", 0.1667, 0.1667, 0.1755], ["Ga", 0.3333, 0.5, 0.1755], ["Ga", 0.5, 0.8333, 0.1755], ["Ga", 0.5, 0.3333, 0.1755], ["Ga", 0.6667, 0.6667, 0.1755], ["Ga", 0.8333, 1.0, 0.1755], ["Ga", 0.6667, 0.1667, 0.1755], ["Ga", 0.8333, 0.5, 0.1755], ["Ga", 0.0, 0.8333, 0.1755], ["Ga", 1.0, 0.3333, 0.1755], ["N", 0.0, 0.5, 0.1899], ["N", 0.1667, 0.8333, 0.1899], ["N", 0.0, 0.0, 0.1899], ["N", 0.1667, 0.3333, 0.1899], ["N", 0.3333, 0.6667, 0.1899], ["N", 0.3333, 0.1667, 0.1899], ["N", 0.5, 0.5, 0.1899], ["N", 0.6667, 0.8333, 0.1899], ["N", 0.5, 0.0, 0.1899], ["N", 0.6667, 0.3333, 0.1899], ["N", 0.8333, 0.6667, 0.1899], ["N", 0.8333, 0.1667, 0.1899], ["Ga", 0.0, 0.5, 0.234], ["Ga", 0.1667, 0.8333, 0.234], ["Ga", 0.0, 0.0, 0.234], ["Ga", 0.1667, 0.3333, 0.234], ["Ga", 0.3333, 0.6667, 0.234], ["Ga", 0.3333, 0.1667, 0.234], ["Ga", 0.5, 0.5, 0.234], ["Ga", 0.6667, 0.8333, 0.234], ["Ga", 0.5, 0.0, 0.234], ["Ga", 0.6667, 0.3333, 0.234], ["Ga", 0.8333, 0.6667, 0.234], ["Ga", 0.8333, 0.1667, 0.234], ["N", 0.1667, 0.6667, 0.2485], ["N", 0.3333, 1.0, 0.2485], ["N", 0.1667, 0.1667, 0.2485], ["N", 0.3333, 0.5, 0.2485], ["N", 0.5, 0.8333, 0.2485], ["N", 0.5, 0.3333, 0.2485], ["N", 0.6667, 0.6667, 0.2485], ["N", 0.8333, 1.0, 0.2485], ["N", 0.6667, 0.1667, 0.2485], ["N", 0.8333, 0.5, 0.2485], ["N", 0.0, 0.8333, 0.2485], ["N", 1.0, 0.3333, 0.2485], ["H", 0.3333, 1.0, 0.2714], ["H", 0.1667, 0.1667, 0.2714], ["H", 0.3333, 0.5, 0.2714], ["H", 0.5, 0.8333, 0.2714], ["H", 0.6667, 0.6667, 0.2714], ["H", 0.6667, 0.1667, 0.2714], ["H", 0.8333, 0.5, 0.2714], ["H", 0.0, 0.8333, 0.2714], ["H", 1.0, 0.3333, 0.2714], ["O", 0.8222, 0.1687, 0.6724], ["O", 0.7628, 0.1278, 0.7922], ["O", 0.9406, 0.0251, 0.7898], ["O", 0.0171, 0.9626, 0.6738], ["O", 0.2839, 0.6692, 0.9028], ["O", 0.9002, 0.1344, 0.9036], ["Zr", 0.3424, 0.8352, 0.7042], ["Zr", 0.0672, 0.1698, 0.8719], ["O", 0.8942, 0.158, 0.7252], ["Zr", 0.6948, 0.0096, 0.7039], ["O", 0.6985, 0.706, 0.7328], ["O", 0.6582, 0.4727, 0.8418], ["Zr", 0.5232, 0.263, 0.9283], ["O", 0.9954, 0.4715, 0.9034], ["O", 0.3475, 0.6925, 0.9571], ["O", 0.6786, 0.8623, 0.8018], ["O", 0.23, 0.8762, 0.907], ["Zr", 0.6537, 0.6477, 0.9364], ["O", 0.4612, 0.0676, 0.8484], ["Zr", 0.3654, 0.092, 0.7646], ["O", 0.6635, 0.3521, 0.674], ["O", 0.4223, 0.6394, 0.7312], ["O", 0.1544, 0.4131, 0.7262], ["Ti", 0.5275, 0.5675, 0.7485], ["O", 0.6603, 0.4936, 0.9104], ["Zr", 0.2938, 0.0451, 0.876], ["O", 0.8498, 0.1685, 0.9605], ["O", 0.658, 0.8129, 0.9616], ["O", 0.7145, 0.8628, 0.6783], ["O", 0.5021, 0.9905, 0.9602], ["Ti", 0.6522, 0.4512, 0.8019], ["O", 0.8376, 0.6695, 0.956], ["O", 0.1307, 0.3291, 0.7828], ["O", 0.4739, 0.5159, 0.959], ["O", 0.1181, 0.0373, 0.8975], ["O", 0.9792, 0.2323, 0.8366], ["O", 0.9273, 0.7406, 0.7837], ["O", 0.79, 0.4205, 0.7932], ["O", 0.4712, 0.3091, 0.7915], ["O", 0.6405, 0.608, 0.7864], ["Zr", 0.6451, 0.1377, 0.8742], ["Ti", 0.5979, 0.9585, 0.7725], ["O", 0.4189, 0.4127, 0.7268], ["O", 0.9562, 0.4606, 0.9595], ["O", 0.7085, 0.9296, 0.7457], ["Zr", 0.9932, 0.3206, 0.929], ["O", 0.6297, 0.7115, 0.8547], ["Ti", 0.7268, 0.8786, 0.8727], ["O", 0.4341, 0.1805, 0.7235], ["O", 0.6109, 0.9347, 0.9062], ["O", 0.8975, 0.9728, 0.855], ["O", 0.3567, 0.1838, 0.6704], ["O", 0.3389, 0.6697, 0.6754], ["Zr", 0.2077, 0.0463, 0.6978], ["Zr", 0.3587, 0.8924, 0.8197], ["O", 0.3972, 0.4717, 0.8384], ["Zr", 0.1243, 0.6738, 0.8798], ["Zr", 0.2278, 0.5451, 0.7615], ["O", 0.3707, 0.187, 0.9574], ["Zr", 0.0479, 0.1535, 0.7517], ["O", 0.523, 0.9729, 0.6752], ["O", 0.6655, 0.4556, 0.7238], ["O", 0.9653, 0.6865, 0.9034], ["O", 0.8202, 0.6486, 0.6717], ["O", 0.2197, 0.1795, 0.8438], ["O", 0.9607, 0.9333, 0.7366], ["Ti", 0.8367, 0.0608, 0.8181], ["O", 0.6709, 0.3798, 0.9605], ["Zr", 0.8435, 0.4942, 0.9269], ["O", 0.2022, 0.8601, 0.851], ["Zr", 0.9786, 0.333, 0.698], ["O", 0.8853, 0.4077, 0.7249], ["O", 0.7209, 0.2821, 0.9114], ["O", 0.9613, 0.4824, 0.6719], ["O", 0.4321, 0.7917, 0.7862], ["O", 0.465, 0.0767, 0.9051], ["O", 0.9447, 0.6846, 0.7212], ["Zr", 0.9236, 0.3912, 0.8194], ["O", 0.162, 0.382, 0.9584], ["O", 0.2114, 0.6863, 0.733], ["O", 0.7705, 0.2916, 0.8488], ["O", 0.2344, 0.9314, 0.7312], ["O", 0.17, 0.1813, 0.7171], ["Zr", 0.3272, 0.4919, 0.6957], ["O", 0.9613, 0.9793, 0.9561], ["Zr", 0.0362, 0.8688, 0.9285], ["Zr", 0.3158, 0.5296, 0.9284], ["O", 0.5151, 0.9626, 0.7321], ["O", 0.0404, 0.5515, 0.8443], ["O", 0.1638, 0.3517, 0.9007], ["O", 0.3766, 0.7399, 0.8416], ["O", 0.4771, 0.4714, 0.6726], ["Zr", 0.5266, 0.4764, 0.8711], ["O", 0.219, 0.145, 0.7758], ["O", 0.6859, 0.0019, 0.8507], ["O", 0.3864, 0.5267, 0.7833], ["O", 0.4983, 0.0523, 0.7883], ["O", 0.2299, 0.894, 0.7872], ["Zr", 0.8133, 0.8232, 0.7723], ["O", 0.4237, 0.2787, 0.889], ["O", 0.1525, 0.3624, 0.6703], ["O", 0.4923, 0.5928, 0.9044], ["O", 0.1434, 0.8523, 0.9608], ["Ti", 0.8338, 0.5071, 0.7022], ["Zr", 0.0784, 0.7378, 0.7605], ["Zr", 0.8549, 0.8022, 0.701], ["O", 0.0844, 0.5729, 0.7831], ["Zr", 0.2858, 0.3082, 0.8056], ["O", 0.7883, 0.8298, 0.9098], ["Zr", 0.7832, 0.9887, 0.9374], ["Zr", 0.4912, 0.6817, 0.8184], ["O", 0.2223, 0.8694, 0.674], ["Zr", 0.4074, 0.8733, 0.9257], ["Ti", 0.5201, 0.3401, 0.6998]]}, "structure_after_r2scan": {"lattice_angstrom": [[9.567, 5.524, 0.0], [-9.567, 5.524, 0.0], [0.0, 0.0, 44.389]], "sites_fractional": [["Ga", 0.9974, 0.4994, 0.6319], ["Ga", 0.1742, 0.8362, 0.633], ["Ga", 0.0042, 0.9962, 0.6326], ["Ga", 0.165, 0.3344, 0.63], ["Ga", 0.3363, 0.6675, 0.6329], ["Ga", 0.3395, 0.1701, 0.6297], ["Ga", 0.502, 0.4979, 0.6311], ["Ga", 0.6731, 0.836, 0.6349], ["Ga", 0.5052, 0.9991, 0.6341], ["Ga", 0.6686, 0.3348, 0.6328], ["Ga", 0.8344, 0.663, 0.6306], ["Ga", 0.8337, 0.1673, 0.6312], ["N", 0.1686, 0.6663, 0.6188], ["N", 0.3403, 0.0015, 0.6176], ["N", 0.1673, 0.1663, 0.6179], ["N", 0.3356, 0.5015, 0.6174], ["N", 0.5056, 0.8327, 0.6188], ["N", 0.5049, 0.3353, 0.6163], ["N", 0.6681, 0.6692, 0.6185], ["N", 0.8381, 0.0001, 0.6187], ["N", 0.6664, 0.1669, 0.6182], ["N", 0.8325, 0.4979, 0.6165], ["N", 0.0046, 0.8307, 0.6176], ["N", 0.9981, 0.3336, 0.6166], ["Ga", 0.1669, 0.6667, 0.5743], ["Ga", 0.3348, 0.9998, 0.5738], ["Ga", 0.1663, 0.1663, 0.5736], ["Ga", 0.3339, 0.5009, 0.5736], ["Ga", 0.5012, 0.8334, 0.5745], ["Ga", 0.5013, 0.3339, 0.573], ["Ga", 0.6667, 0.6677, 0.5741], ["Ga", 0.8337, 0.9996, 0.5742], ["Ga", 0.6658, 0.1667, 0.5741], ["Ga", 0.8329, 0.4992, 0.5732], ["Ga", 0.0011, 0.8329, 0.5737], ["Ga", 0.9992, 0.3335, 0.5732], ["N", 0.0, 0.5, 0.5592], ["N", 0.1667, 0.8333, 0.5592], ["N", 0.0, 0.0, 0.5592], ["N", 0.1667, 0.3333, 0.5592], ["N", 0.3333, 0.6667, 0.5592], ["N", 0.3333, 0.1667, 0.5592], ["N", 0.5, 0.5, 0.5592], ["N", 0.6667, 0.8333, 0.5592], ["N", 0.5, 0.0, 0.5592], ["N", 0.6667, 0.3333, 0.5592], ["N", 0.8333, 0.6667, 0.5592], ["N", 0.8333, 0.1667, 0.5592], ["Ga", 0.0, 0.5, 0.5151], ["Ga", 0.1667, 0.8333, 0.5151], ["Ga", 0.0, 0.0, 0.5151], ["Ga", 0.1667, 0.3333, 0.5151], ["Ga", 0.3333, 0.6667, 0.5151], ["Ga", 0.3333, 0.1667, 0.5151], ["Ga", 0.5, 0.5, 0.5151], ["Ga", 0.6667, 0.8333, 0.5151], ["Ga", 0.5, 0.0, 0.5151], ["Ga", 0.6667, 0.3333, 0.5151], ["Ga", 0.8333, 0.6667, 0.5151], ["Ga", 0.8333, 0.1667, 0.5151], ["N", 0.1667, 0.6667, 0.5006], ["N", 0.3333, 1.0, 0.5006], ["N", 0.1667, 0.1667, 0.5006], ["N", 0.3333, 0.5, 0.5006], ["N", 0.5, 0.8333, 0.5006], ["N", 0.5, 0.3333, 0.5006], ["N", 0.6667, 0.6667, 0.5006], ["N", 0.8333, 1.0, 0.5006], ["N", 0.6667, 0.1667, 0.5006], ["N", 0.8333, 0.5, 0.5006], ["N", 0.0, 0.8333, 0.5006], ["N", 1.0, 0.3333, 0.5006], ["Ga", 0.1667, 0.6667, 0.4566], ["Ga", 0.3333, 1.0, 0.4566], ["Ga", 0.1667, 0.1667, 0.4566], ["Ga", 0.3333, 0.5, 0.4566], ["Ga", 0.5, 0.8333, 0.4566], ["Ga", 0.5, 0.3333, 0.4566], ["Ga", 0.6667, 0.6667, 0.4566], ["Ga", 0.8333, 1.0, 0.4566], ["Ga", 0.6667, 0.1667, 0.4566], ["Ga", 0.8333, 0.5, 0.4566], ["Ga", 0.0, 0.8333, 0.4566], ["Ga", 1.0, 0.3333, 0.4566], ["N", 0.0, 0.5, 0.4421], ["N", 0.1667, 0.8333, 0.4421], ["N", 0.0, 0.0, 0.4421], ["N", 0.1667, 0.3333, 0.4421], ["N", 0.3333, 0.6667, 0.4421], ["N", 0.3333, 0.1667, 0.4421], ["N", 0.5, 0.5, 0.4421], ["N", 0.6667, 0.8333, 0.4421], ["N", 0.5, 0.0, 0.4421], ["N", 0.6667, 0.3333, 0.4421], ["N", 0.8333, 0.6667, 0.4421], ["N", 0.8333, 0.1667, 0.4421], ["Ga", 0.0, 0.5, 0.398], ["Ga", 0.1667, 0.8333, 0.398], ["Ga", 0.0, 0.0, 0.398], ["Ga", 0.1667, 0.3333, 0.398], ["Ga", 0.3333, 0.6667, 0.398], ["Ga", 0.3333, 0.1667, 0.398], ["Ga", 0.5, 0.5, 0.398], ["Ga", 0.6667, 0.8333, 0.398], ["Ga", 0.5, 0.0, 0.398], ["Ga", 0.6667, 0.3333, 0.398], ["Ga", 0.8333, 0.6667, 0.398], ["Ga", 0.8333, 0.1667, 0.398], ["N", 0.1667, 0.6667, 0.3836], ["N", 0.3333, 1.0, 0.3836], ["N", 0.1667, 0.1667, 0.3836], ["N", 0.3333, 0.5, 0.3836], ["N", 0.5, 0.8333, 0.3836], ["N", 0.5, 0.3333, 0.3836], ["N", 0.6667, 0.6667, 0.3836], ["N", 0.8333, 1.0, 0.3836], ["N", 0.6667, 0.1667, 0.3836], ["N", 0.8333, 0.5, 0.3836], ["N", 0.0, 0.8333, 0.3836], ["N", 1.0, 0.3333, 0.3836], ["H", 0.3333, 1.0, 0.3606], ["H", 0.1667, 0.1667, 0.3606], ["H", 0.3333, 0.5, 0.3606], ["H", 0.5, 0.8333, 0.3606], ["H", 0.6667, 0.6667, 0.3606], ["H", 0.6667, 0.1667, 0.3606], ["H", 0.8333, 0.5, 0.3606], ["H", 0.0, 0.8333, 0.3606], ["H", 1.0, 0.3333, 0.3606], ["Ga", 0.9953, 0.4953, 0.9998], ["Ga", 0.1638, 0.8346, 0.0008], ["Ga", 0.9954, 0.9974, 0.9978], ["Ga", 0.1647, 0.3374, 0.9993], ["Ga", 0.3339, 0.6702, 0.9988], ["Ga", 0.3352, 0.1663, 0.9977], ["Ga", 0.4923, 0.4966, 0.0009], ["Ga", 0.6617, 0.8282, 0.003], ["Ga", 0.4982, 0.9998, 0.0008], ["Ga", 0.6662, 0.3381, 0.0007], ["Ga", 0.8352, 0.6661, 0.9996], ["Ga", 0.8325, 0.1682, 0.0018], ["N", 0.164, 0.665, 0.0131], ["N", 0.3318, 0.0006, 0.0146], ["N", 0.165, 0.167, 0.0115], ["N", 0.3296, 0.5022, 0.0146], ["N", 0.4979, 0.8329, 0.0154], ["N", 0.4967, 0.3333, 0.0147], ["N", 0.6652, 0.6615, 0.0144], ["N", 0.8308, 0.9985, 0.0145], ["N", 0.6656, 0.1692, 0.0142], ["N", 0.8342, 0.5023, 0.0151], ["N", 0.9959, 0.8342, 0.0147], ["N", 0.9991, 0.3326, 0.0153], ["Ga", 0.1664, 0.6663, 0.0577], ["Ga", 0.3332, 0.0006, 0.0583], ["Ga", 0.1667, 0.1666, 0.057], ["Ga", 0.3326, 0.5005, 0.0584], ["Ga", 0.499, 0.833, 0.0589], ["Ga", 0.4992, 0.333, 0.0583], ["Ga", 0.6669, 0.6652, 0.0585], ["Ga", 0.8339, 1.0, 0.0585], ["Ga", 0.6664, 0.1671, 0.0584], ["Ga", 0.8337, 0.5007, 0.0586], ["Ga", 0.9991, 0.8335, 0.0583], ["Ga", 0.0005, 0.3337, 0.0588], ["N", 0.0, 0.5, 0.0729], ["N", 0.1667, 0.8333, 0.0729], ["N", 0.0, 0.0, 0.0729], ["N", 0.1667, 0.3333, 0.0729], ["N", 0.3333, 0.6667, 0.0729], ["N", 0.3333, 0.1667, 0.0729], ["N", 0.5, 0.5, 0.0729], ["N", 0.6667, 0.8333, 0.0729], ["N", 0.5, 0.0, 0.0729], ["N", 0.6667, 0.3333, 0.0729], ["N", 0.8333, 0.6667, 0.0729], ["N", 0.8333, 0.1667, 0.0729], ["Ga", 0.0, 0.5, 0.117], ["Ga", 0.1667, 0.8333, 0.117], ["Ga", 0.0, 0.0, 0.117], ["Ga", 0.1667, 0.3333, 0.117], ["Ga", 0.3333, 0.6667, 0.117], ["Ga", 0.3333, 0.1667, 0.117], ["Ga", 0.5, 0.5, 0.117], ["Ga", 0.6667, 0.8333, 0.117], ["Ga", 0.5, 0.0, 0.117], ["Ga", 0.6667, 0.3333, 0.117], ["Ga", 0.8333, 0.6667, 0.117], ["Ga", 0.8333, 0.1667, 0.117], ["N", 0.1667, 0.6667, 0.1314], ["N", 0.3333, 1.0, 0.1314], ["N", 0.1667, 0.1667, 0.1314], ["N", 0.3333, 0.5, 0.1314], ["N", 0.5, 0.8333, 0.1314], ["N", 0.5, 0.3333, 0.1314], ["N", 0.6667, 0.6667, 0.1314], ["N", 0.8333, 1.0, 0.1314], ["N", 0.6667, 0.1667, 0.1314], ["N", 0.8333, 0.5, 0.1314], ["N", 0.0, 0.8333, 0.1314], ["N", 1.0, 0.3333, 0.1314], ["Ga", 0.1667, 0.6667, 0.1755], ["Ga", 0.3333, 1.0, 0.1755], ["Ga", 0.1667, 0.1667, 0.1755], ["Ga", 0.3333, 0.5, 0.1755], ["Ga", 0.5, 0.8333, 0.1755], ["Ga", 0.5, 0.3333, 0.1755], ["Ga", 0.6667, 0.6667, 0.1755], ["Ga", 0.8333, 1.0, 0.1755], ["Ga", 0.6667, 0.1667, 0.1755], ["Ga", 0.8333, 0.5, 0.1755], ["Ga", 0.0, 0.8333, 0.1755], ["Ga", 1.0, 0.3333, 0.1755], ["N", 0.0, 0.5, 0.1899], ["N", 0.1667, 0.8333, 0.1899], ["N", 0.0, 0.0, 0.1899], ["N", 0.1667, 0.3333, 0.1899], ["N", 0.3333, 0.6667, 0.1899], ["N", 0.3333, 0.1667, 0.1899], ["N", 0.5, 0.5, 0.1899], ["N", 0.6667, 0.8333, 0.1899], ["N", 0.5, 0.0, 0.1899], ["N", 0.6667, 0.3333, 0.1899], ["N", 0.8333, 0.6667, 0.1899], ["N", 0.8333, 0.1667, 0.1899], ["Ga", 0.0, 0.5, 0.234], ["Ga", 0.1667, 0.8333, 0.234], ["Ga", 0.0, 0.0, 0.234], ["Ga", 0.1667, 0.3333, 0.234], ["Ga", 0.3333, 0.6667, 0.234], ["Ga", 0.3333, 0.1667, 0.234], ["Ga", 0.5, 0.5, 0.234], ["Ga", 0.6667, 0.8333, 0.234], ["Ga", 0.5, 0.0, 0.234], ["Ga", 0.6667, 0.3333, 0.234], ["Ga", 0.8333, 0.6667, 0.234], ["Ga", 0.8333, 0.1667, 0.234], ["N", 0.1667, 0.6667, 0.2485], ["N", 0.3333, 1.0, 0.2485], ["N", 0.1667, 0.1667, 0.2485], ["N", 0.3333, 0.5, 0.2485], ["N", 0.5, 0.8333, 0.2485], ["N", 0.5, 0.3333, 0.2485], ["N", 0.6667, 0.6667, 0.2485], ["N", 0.8333, 1.0, 0.2485], ["N", 0.6667, 0.1667, 0.2485], ["N", 0.8333, 0.5, 0.2485], ["N", 0.0, 0.8333, 0.2485], ["N", 1.0, 0.3333, 0.2485], ["H", 0.3333, 1.0, 0.2714], ["H", 0.1667, 0.1667, 0.2714], ["H", 0.3333, 0.5, 0.2714], ["H", 0.5, 0.8333, 0.2714], ["H", 0.6667, 0.6667, 0.2714], ["H", 0.6667, 0.1667, 0.2714], ["H", 0.8333, 0.5, 0.2714], ["H", 0.0, 0.8333, 0.2714], ["H", 1.0, 0.3333, 0.2714], ["O", 0.8275, 0.1689, 0.6728], ["O", 0.7664, 0.1118, 0.7913], ["O", 0.9447, 0.0121, 0.79], ["O", 0.0186, 0.9615, 0.6736], ["O", 0.2868, 0.6638, 0.9024], ["O", 0.9037, 0.1275, 0.903], ["Zr", 0.3458, 0.8348, 0.7032], ["Zr", 0.0731, 0.1607, 0.872], ["O", 0.8977, 0.1573, 0.726], ["Zr", 0.6988, 0.0096, 0.7039], ["O", 0.7074, 0.7012, 0.733], ["O", 0.659, 0.4529, 0.8423], ["Zr", 0.5238, 0.2506, 0.9283], ["O", 0.9978, 0.4656, 0.9035], ["O", 0.3488, 0.6873, 0.9569], ["O", 0.6817, 0.8464, 0.8008], ["O", 0.2299, 0.868, 0.9066], ["Zr", 0.6531, 0.64, 0.9362], ["O", 0.4656, 0.0545, 0.8479], ["Zr", 0.3697, 0.078, 0.7647], ["O", 0.6616, 0.3498, 0.6744], ["O", 0.4382, 0.627, 0.7311], ["O", 0.1592, 0.4182, 0.7263], ["Ti", 0.5426, 0.5463, 0.7466], ["O", 0.6602, 0.4846, 0.9106], ["Zr", 0.2976, 0.036, 0.8748], ["O", 0.8506, 0.1605, 0.9601], ["O", 0.6597, 0.8084, 0.9612], ["O", 0.7175, 0.8622, 0.678], ["O", 0.4986, 0.9886, 0.9599], ["Ti", 0.6566, 0.433, 0.8024], ["O", 0.8361, 0.662, 0.9562], ["O", 0.1379, 0.3206, 0.7827], ["O", 0.4745, 0.5117, 0.9591], ["O", 0.1204, 0.0278, 0.8969], ["O", 0.9863, 0.2193, 0.8358], ["O", 0.939, 0.7349, 0.7837], ["O", 0.7998, 0.4102, 0.7938], ["O", 0.4767, 0.29, 0.7911], ["O", 0.6522, 0.5902, 0.7855], ["Zr", 0.6498, 0.1263, 0.8738], ["Ti", 0.6005, 0.9419, 0.7718], ["O", 0.4086, 0.3929, 0.7254], ["O", 0.9559, 0.4534, 0.9595], ["O", 0.7142, 0.9231, 0.7444], ["Zr", 0.9928, 0.3134, 0.9285], ["O", 0.6376, 0.6963, 0.8536], ["Ti", 0.7313, 0.8643, 0.8717], ["O", 0.4312, 0.1684, 0.7231], ["O", 0.6136, 0.9295, 0.9063], ["O", 0.9018, 0.9603, 0.8549], ["O", 0.352, 0.1819, 0.6709], ["O", 0.3429, 0.6699, 0.6755], ["Zr", 0.2057, 0.0411, 0.6989], ["Zr", 0.3635, 0.8761, 0.8197], ["O", 0.4004, 0.4578, 0.8381], ["Zr", 0.1238, 0.6648, 0.8802], ["Zr", 0.2471, 0.5469, 0.7622], ["O", 0.3718, 0.1819, 0.9573], ["Zr", 0.0469, 0.1441, 0.7523], ["O", 0.5263, 0.9744, 0.675], ["O", 0.6555, 0.4551, 0.7244], ["O", 0.9647, 0.6782, 0.9036], ["O", 0.8199, 0.6464, 0.6717], ["O", 0.2246, 0.1666, 0.8438], ["O", 0.9663, 0.9265, 0.7362], ["Ti", 0.8404, 0.0493, 0.8179], ["O", 0.6712, 0.3708, 0.9602], ["Zr", 0.8429, 0.4858, 0.927], ["O", 0.2088, 0.8475, 0.8504], ["Zr", 0.982, 0.3329, 0.6991], ["O", 0.8762, 0.3993, 0.725], ["O", 0.7253, 0.2733, 0.9112], ["O", 0.9615, 0.4807, 0.6727], ["O", 0.431, 0.7679, 0.7844], ["O", 0.467, 0.0674, 0.9042], ["O", 0.9463, 0.6771, 0.7208], ["Zr", 0.9364, 0.3822, 0.819], ["O", 0.1625, 0.3765, 0.958], ["O", 0.2289, 0.6865, 0.7333], ["O", 0.7811, 0.2761, 0.8483], ["O", 0.2342, 0.9225, 0.7313], ["O", 0.1636, 0.1756, 0.7167], ["Zr", 0.33, 0.4894, 0.696], ["O", 0.9632, 0.9725, 0.9559], ["Zr", 0.0383, 0.8616, 0.9283], ["Zr", 0.3163, 0.5229, 0.9279], ["O", 0.5183, 0.9559, 0.732], ["O", 0.0495, 0.5406, 0.8444], ["O", 0.1653, 0.3432, 0.9005], ["O", 0.3899, 0.7283, 0.8407], ["O", 0.4776, 0.4691, 0.6721], ["Zr", 0.5296, 0.465, 0.8711], ["O", 0.2236, 0.1333, 0.7748], ["O", 0.6893, 0.9878, 0.8503], ["O", 0.3976, 0.5077, 0.7824], ["O", 0.5023, 0.0335, 0.7883], ["O", 0.2363, 0.8817, 0.787], ["Zr", 0.8209, 0.8105, 0.7723], ["O", 0.426, 0.2684, 0.889], ["O", 0.1528, 0.3628, 0.6704], ["O", 0.4934, 0.5843, 0.9041], ["O", 0.1452, 0.8449, 0.9606], ["Ti", 0.8301, 0.5021, 0.7024], ["Zr", 0.0851, 0.7275, 0.7597], ["Zr", 0.8565, 0.8011, 0.7004], ["O", 0.0953, 0.5656, 0.7826], ["Zr", 0.2914, 0.2955, 0.8046], ["O", 0.79, 0.8213, 0.9097], ["Zr", 0.7855, 0.9821, 0.9366], ["Zr", 0.4984, 0.6648, 0.8172], ["O", 0.222, 0.8684, 0.6737], ["Zr", 0.4077, 0.867, 0.9256], ["Ti", 0.5105, 0.3286, 0.6994]]}, "definitions": "The barrier for holes is the channel's valence edge less the insulator's, and that for electrons is the insulator's conduction edge less the channel's. By our own rule, the glass's valence edge passes over one filled level for every 20 anions, which in oxides usually puts it 0.2 to 0.7 eV under the highest, and with nitrogen can put it further. Its conduction edge passes over up to as many empty levels that are spread over fewer than ten atoms.", "run_times": ["r²SCAN and HSE06 on the channel's crystal (4 atoms): 11 s on 16 vCPUs (Intel Xeon).", "melt, quench and vibrations of the glass with PET-MAD, 6 runs (105 atoms): 2,358 to 2,592 s each on 4 vCPUs (AMD EPYC).", "r²SCAN relaxation of the glass in the DFT code, 6 runs (105 atoms): 241 to 847 s each on 16 vCPUs (AMD EPYC, Intel Xeon).", "levels of the glass in the DFT code, once with HSE06 and twice with dielectric-dependent PBE0, 6 runs (105 atoms): 270 to 961 s each on 16 vCPUs (AMD EPYC, Intel Xeon).", "melt and quench of the insulator on the channel with PET-MAD, 10 runs (282 atoms): 714 to 2,606 s each on 16 vCPUs (AMD EPYC, Intel Xeon).", "r²SCAN relaxation of the stack in the DFT code, 10 runs (372 atoms): 401 to 894 s each on 16 vCPUs (AMD EPYC, Intel Xeon)."]}